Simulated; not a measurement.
{"formula": "TiFe", "space_group": "Pm-3m", "property": "surface energy and work function", "of": {"face": "(1 0 0)", "termination": "half a plane of Fe, with Ti at 1.47 Å beneath it as cut"}, "method": {"name": "r²SCAN on a slab", "program": "dft", "known_error": "In our r²SCAN tests, work functions were 0.2 eV too low on average and up to 0.7 (37 faces of 16 crystals), and five elements' mean surface energies within 21% of measurement; compounds' are untested."}, "notes": ["The slab has no spin, so any moment that Fe would take up at the face is left out.", "The surface stress is rough: in our test on one face of a metal, it went from 0.8 to 1.9 N/m with the mesh and the thickness.", "The cut leaves half of one plane on each side, and a face that ends in a whole plane can have very different values.", "The cut breaks 46.3 Ti–Fe (2.54 Å), 23.2 Fe–Fe (2.94 Å) and 11.6 Ti–Ti (2.94 Å) bonds per nm², for the two new faces together.", "The slab is bare and stoichiometric. A learned potential (PET-OMat) chose its cut and starting positions, from which r²SCAN relaxed it. A reconstruction may have been missed, and no other thickness was tried."], "structure": {"cell": {"a": 2.938}, "sites": [["Ti", "1a", 0, 0, 0], ["Fe", "1b", 0.5, 0.5, 0.5]], "relaxed_in": "r²SCAN", "starting_structure": "a measured one from the Crystallography Open Database", "slab": {"atoms": 20, "thickness_A": 14.7, "surface_cell": {"a": 2.94, "b": 5.88, "gamma": 90.0}}}, "values": {"surface_energy_J_per_m2": 3.25, "work_function_eV": 3.82, "tensile_surface_stress_averaged_over_directions_N_per_m": 1.7, "outer_atoms_move_out_from_slab_middle_A": {"Fe": -0.3}}, "ground_state": {"method": "r²SCAN", "program": "dft", "energy_above_hull_meV_per_atom": 0, "magnetic_order": "none"}, "notes_on_the_results": {"notes": ["Another cut of this face gives 3.45 J/m², as the mean of its two sides."]}, "run_times": {"this_property": ["The learned potential PET-OMat, first guess at the structure, which DFT may not use (2 atoms): 14 s on 4 vCPUs (AMD EPYC).", "The learned potential PET-OMat, screening and relaxations of candidate slabs, 3 runs (at most 112 atoms): from 22 s (1 face) to 42 s (7 faces) on 16 vCPUs (AMD EPYC), summing to 87 s.", "r²SCAN relaxation in a fixed cell, 5 runs (cell with vacuum): from 10 s (10 atoms, 169 k-points, 5 steps) to 52 s (36 atoms, 54 k-points, 6 steps) on 16 vCPUs (AMD EPYC), summing to 2.1 min.", "r²SCAN single point, 4 runs (cell with vacuum): from 18 s (16 atoms, 247 k-points) to 57 s (36 atoms, 104 k-points) on 16 vCPUs (AMD EPYC), summing to 2.0 min.", "r²SCAN single point, 6 runs: from 10 s (2 atoms, 8,303 k-points) to 33 s (4 atoms, 4,056 k-points) on 4 vCPUs (AMD EPYC), summing to 2.2 min.", "Together these used 1.7 vCPU-hours.", "These runs were for 5 cuts of its faces together."]}}